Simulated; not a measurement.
{"series": "addition to dangling bonds, as the face changes (reaction: SiHCl(g) → SiHCl*; crystal: 4H-SiC; cover of the other sites: H; site: an atom of a step's edge and the lower terrace's nearest)", "what_changes": "the face", "about": "These values are gathered from the members' own records, and the series may have further members that aren't given here. A pair of members is compared in the methods that have both. The methods disagree on it if two put it in opposite orders, each by more than any stated margin, and it's otherwise too close to tell if one is within that margin. Signs are counted likewise. A percentage is null where the mean size is within the margin. Agreement between methods doesn't show that they're right.", "quantities": [{"quantity": "the largest rise on the whole way from the reactants to the products, any desorption included, in eV", "methods_and_checks": ["Plane-wave PAW DFT on slabs in the DFT code, with no zero-point terms. A learned potential proposed the structures, r²SCAN+rVV10 converged them, and any other method is a single point on those. This sort of step missed our check against measurements. Against the measured activation energy of acetylene's sticking on Si(001), with zero-point terms added and the lowest of our mechanisms, r²SCAN+rVV10 was 0.50 eV too low (311% of its size). On the same structures the error was 0.48 eV (302%) in HSE06-D3(BJ), 0.41 eV (255%) in rev-vdW-DF2, 0.01 eV (6%) in RPBE. An apparent activation energy of sticking is only a rough measure of the saddle's energy from the gas. RPBE has no dispersion term, so can put a state that dispersion binds, as it does a large adsorbed molecule, far too high. The methods' agreement is therefore also counted without it."], "members": [{"member": "(000-1) with bilayer steps, at an atom of a step's edge and the lower terrace's nearest (bare Si and bare C)", "note": "No saddle was found.", "r²SCAN+rVV10": 0.0}, {"member": "(0001) with bilayer steps, at an atom of a step's edge and the lower terrace's nearest (bare C and bare Si)", "note": "No saddle was found.", "r²SCAN+rVV10": 0.0}]}, {"quantity": "the reaction energy, in eV", "methods_and_checks": ["Plane-wave PAW DFT on slabs in the DFT code, with no zero-point terms. A learned potential proposed the structures, r²SCAN+rVV10 converged them, and any other method is a single point on those. This sort of step missed our check against measurements. Against the measured activation energy of acetylene's sticking on Si(001), with zero-point terms added and the lowest of our mechanisms, r²SCAN+rVV10 was 0.50 eV too low (311% of its size). On the same structures the error was 0.48 eV (302%) in HSE06-D3(BJ), 0.41 eV (255%) in rev-vdW-DF2, 0.01 eV (6%) in RPBE. An apparent activation energy of sticking is only a rough measure of the saddle's energy from the gas. RPBE has no dispersion term, so can put a state that dispersion binds, as it does a large adsorbed molecule, far too high. The methods' agreement is therefore also counted without it."], "members": [{"member": "(000-1) with bilayer steps, at an atom of a step's edge and the lower terrace's nearest (bare Si and bare C)", "r²SCAN+rVV10": -4.93, "HSE06-D3(BJ)": -5.35, "rev-vdW-DF2": -4.7, "RPBE": -3.94}, {"member": "(0001) with bilayer steps, at an atom of a step's edge and the lower terrace's nearest (bare C and bare Si)", "r²SCAN+rVV10": -4.81, "HSE06-D3(BJ)": -5.21, "rev-vdW-DF2": -4.62, "RPBE": -3.86}], "agreement": {"margin": 0.03, "all methods but RPBE": {"on_each_member's_sign": {"agree": 2, "disagree": 0}, "on_each_pair's_order": {"agree": 1, "disagree": 0}}, "all methods": {"on_each_member's_sign": {"agree": 2, "disagree": 0}, "on_each_pair's_order": {"agree": 1, "disagree": 0}}, "HSE06-D3(BJ) against r²SCAN+rVV10": {"on_each_member's_sign": {"agree": 2, "disagree": 0}, "on_each_pair's_order": {"agree": 1, "disagree": 0}, "mean_difference": -0.41, "mean_absolute_difference_as_percent_of_the_mean_size": 8.4, "mean_absolute_difference_in_changes_between_members_as_percent_of_their_mean_size": 16.7}, "rev-vdW-DF2 against r²SCAN+rVV10": {"on_each_member's_sign": {"agree": 2, "disagree": 0}, "on_each_pair's_order": {"agree": 1, "disagree": 0}, "mean_difference": 0.21, "mean_absolute_difference_as_percent_of_the_mean_size": 4.3, "mean_absolute_difference_in_changes_between_members_as_percent_of_their_mean_size": 33.3}, "RPBE against r²SCAN+rVV10": {"on_each_member's_sign": {"agree": 2, "disagree": 0}, "on_each_pair's_order": {"agree": 1, "disagree": 0}, "mean_difference": 0.97, "mean_absolute_difference_as_percent_of_the_mean_size": 19.9, "mean_absolute_difference_in_changes_between_members_as_percent_of_their_mean_size": 33.3}}}]}